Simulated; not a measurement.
{"formula": "Ba6Sr2Mg", "space_group": "C2/m", "property": "Bader charges", "method": {"name": "r²SCAN, with Bader's analysis of the density", "program": "our DFT code", "known_error": "In our tests on over 100 crystals, our DFT code's and VASP's mean charges of an element differed by 0.01 e in the median, and by about 0.3 e at most, in perchlorates, where our DFT code's match a calculation with all the electrons."}, "notes": ["Sites are numbered by element in the order of the structure's list, and are given only where an element's atoms differ by 0.05 e or more.", "A Bader charge is not an oxidation state: in a salt it's usually smaller, and in an alloy it also counts how the atoms share the space.", "Our own script averages the atoms' charges, and gives any maximum of the density on a bond between two like atoms of a non-metal or metalloid to those atoms.", "Electrons between the atoms, as in an electride, count as an atom's unless the density has a maximum there."], "caution": "The crystal's structure or ground state is in some doubt; see the notes after the results.", "structure": {"cell": {"a": 21.356, "b": 4.424, "c": 11.454, "beta": 99.1}, "sites": [["Ba", "4i", 0.1451, 0, 0.4551], ["Ba", "4i", 0.2811, 0, 0.1848], ["Ba", "4i", 0.4013, 0, 0.9084], ["Sr", "4i", 0.0386, 0, 0.751], ["Mg", "2d", 0, 0.5, 0.5]], "relaxed_in": "r²SCAN", "starting_structure": "a calculated one from the Alexandria database"}, "values": {"mean_charges_e": {"Ba": 0.21, "Sr": 0.31, "Mg": -1.67}, "charges_of_unlike_sites_e": {"Ba1": 0.53, "Ba2": 0.02, "Ba3": 0.09}, "mean_basin_volumes_Å3": {"Ba": 61.0, "Sr": 49.0, "Mg": 65.7}, "electrons_outside_the_atoms_per_formula_unit": 0.21}, "ground_state": {"method": "r²SCAN", "program": "our DFT code", "energy_above_hull_meV_per_atom": 15, "magnetic_order": "antiferromagnetic"}, "notes_on_the_results": {"notes": ["The density has maxima away from the nuclei, whose 0.21 electrons per formula unit belong to no atom.", "The remaining notes are on the crystal's structure and ground state.", "Only some starts reach its moments, and DFT often gives such a metal moments that the real one lacks, so this one's may not be real."]}, "run_times": {"this_property": ["Our DFT code, r²SCAN single point with Bader charges, with its SCF unconverged (18 atoms, 96 k-points, spin-polarised): 24 min on 16 vCPUs (Intel Xeon).", "Our DFT code, r²SCAN single point with Bader charges (18 atoms, 96 k-points, spin-polarised): 38 min on 32 vCPUs (Intel Xeon).", "Together these used 26 vCPU-hours."]}}